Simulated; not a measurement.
{"formula": "Rb3KPd2As2", "space_group": "Pm", "property": "plasma frequency and Fermi velocity", "method": {"name": "r²SCAN+rVV10", "program": "The DFT code and BoltzTraP2 26.3.1", "known_error": "In our tests on 28 metals, its plasma frequencies missed the measured ones by 13% in the median and were mostly too high, most of all in the magnets Fe and FeSn, at 1.7 and 2.6 times the measured."}, "notes": ["BoltzTraP2 interpolated the bands from 680 irreducible k-points. The sums over the Fermi surface are at 300 K, without spin–orbit coupling. The plasma frequency is Drude's, unscreened. All electrons are taken to have one mean free path λ, which isn't calculated. Correlations that make electrons heavier are left out.", "These are the figures of the magnetic order that is given, and can change much with that order.", "The remaining notes are on the crystal's structure and ground state.", "r²SCAN+rVV10 can give a metal moments that are too large, or that the real one lacks, and can choose the wrong order."], "caution": "Some of these results are doubtful; see the notes after them.", "structure": {"cell": {"a": 6.325, "b": 5.851, "c": 6.561, "beta": 104.84}, "sites": [["Rb", "1a", 0, 0, 0], ["Rb", "1a", 0.3481, 0, 0.6637], ["Rb", "1b", 0.0626, 0.5, 0.3512], ["K", "1b", 0.7142, 0.5, 0.6814], ["Pd", "2c", 0.5359, 0.2515, 0.176], ["As", "1a", 0.7715, 0, 0.4312], ["As", "1b", 0.2933, 0.5, 0.9222]], "relaxed_in": "r²SCAN+rVV10", "starting_structure": "a calculated one from the Open Quantum Materials Database"}, "values": {"plasma_frequency_eV": 1.87, "rms_fermi_velocity_1e5_m_per_s": 3.6, "resistivity_times_mean_free_path_1e-16_ohm_m2": 54.3, "lowest_plasma_frequency_eV": 0.37, "highest_plasma_frequency_eV": 3.12, "resistivity_times_mean_free_path_along_best_axis_1e-16_ohm_m2": 20.0, "resistivity_times_mean_free_path_along_worst_axis_1e-16_ohm_m2": 860, "spin_polarisation_of_current_percent": -19}, "ground_state": {"method": "r²SCAN+rVV10", "program": "dft", "energy_above_hull_meV_per_atom": 2, "magnetic_order": "ferromagnetic", "kind_of_order_is_decided_in_this_method": false}, "notes_on_the_results": {"notes": ["The plasma frequency is 3.12 eV along b, 0.83 at 4° from [101] and 0.37 at 6° from [10−1], with a root mean square of 1.87.", "The resistivity times λ is 20.0 × 10⁻¹⁶ Ω m² along b, 238 at 6° from [101] and 860 at 8° from [10−1], with a harmonic mean of 54.3.", "The mean plasma frequency is 1.19 eV for the majority spin and 1.45 eV for the minority spin, which add in squares. In these sums the two spins have 0.09 and 0.22 states per eV and atom, with root-mean-square velocities of 4.27 and 3.29 × 10⁵ m/s. With one relaxation time, the current's spin polarisation is 19%, in favour of the minority spin.", "Its free electrons move almost only along one direction. Such a metal often opens a gap by a Peierls distortion, which needs a larger cell or less symmetry than the relaxation allows.", "The remaining notes are on the crystal's structure and ground state.", "The magnetic order is undecided, since a rougher run with opposed spins, which are slight within the atomic spheres, ended near or below parallel spins and wasn't followed up."]}, "run_times": {"this_property": ["r²SCAN+rVV10 single point with band energies, 5 runs (8 atoms, 480 k-points, spin-polarised): from 61 s (bands at 102 k-points) to 1.9 min (bands at 320 k-points) on 16 vCPUs (Intel Xeon), summing to 7.4 min.", "BoltzTraP2, band interpolation and Boltzmann transport, 3 runs (8 atoms, 7 bands): from 4 s (102 irreducible k-points) to 4 s (680 irreducible k-points) on 4 vCPUs (AMD EPYC), summing to 12 s.", "Together these used 2.0 vCPU-hours."]}}